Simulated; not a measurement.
{"formula": "Y6Rh2In", "space_group": "Immm", "property": "magnetic ground state among collinear orders", "method": {"name": "r²SCAN", "program": "dft", "known_error": "On metals with no moment on V to Ni or in an f shell in our tests, it told rightly whether a magnet has a net moment or is an antiferromagnet in 4 of 7, gave moments to 7 of 18 that have no magnetic order, and made weak magnets' moments several times too large. Its competing phases and elements may have used any of our builds. Put on one zero, their energies agreed within 0.13 meV per atom in nine of ten, but about one magnetic run in fifty ended in another state."}, "values": {"magnetic_order": "none", "kind_of_order_is_decided_in_this_method": true, "net_moment_μB_per_formula_unit": 0.0}, "structure": {"cell": {"a": 9.441, "b": 9.728, "c": 10.311}, "sites": [["Y", "8l", 0, 0.2983, 0.2368], ["Y", "8m", 0.1905, 0, 0.1719], ["Y", "8n", 0.2871, 0.3185, 0], ["Rh", "4g", 0, 0.1657, 0], ["Rh", "4i", 0, 0, 0.3709], ["In", "2b", 0, 0.5, 0.5], ["In", "2d", 0.5, 0, 0.5]], "relaxed_in": "r²SCAN", "starting_structure": "a calculated one from the Alexandria database"}, "ground_state": {"method": "r²SCAN", "program": "dft", "energy_above_hull_meV_per_atom": 6}, "notes_on_the_results": {"notes": ["No lower state came from starting with parallel or opposed spins."]}}